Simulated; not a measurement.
{"formula": "SrLa2Cu2O6", "space_group": "I4/mmm", "property": "phonon spectrum", "method": {"name": "harmonic phonons by finite displacements in r²SCAN", "program": "Our DFT code for the forces and phonopy 4.13 for the dynamical matrices, with our own scripts for the force constants, their interpolation and the sums", "known_error": "In our tests of r²SCAN, 11 of 136 crystals with a measured structure had an imaginary mode, and in 7 crystals whose lowest mode was at 20i to 73i cm⁻¹, VASP's lay within 9 cm⁻¹ of it. Those tests had phonopy's usual interpolation, and not this one, which hasn't been tested against measurement. It's least sure for the softest sound waves, which it can make too stiff or too soft, above all in layers, chains or molecules."}, "notes": ["The force constants are from frozen waves at 5 distinct wavevectors, on a superlattice that is at least 7 Å across.", "Its magnetic state has less symmetry than its space group, as has any distortion that comes with it, which can split modes, and where it makes two kinds of one named point, the softer is listed.", "The LO–TO splitting is from Born charges and ε∞ found by perturbation theory in our DFT code with PBEsol+U, on the crystal as relaxed in PBEsol+U, with a U of 7 eV on Cu, so the longitudinal modes and the highest frequency are less sure than the rest.", "The optical frequencies at Γ are without the shift of the longitudinal modes.", "The zone's boundary is listed only where a wave doubles the cell.", "A negative frequency is an imaginary one.", "Wavevectors q are in the reciprocal axes of the conventional cell.", "The remaining notes are on the crystal's structure and ground state.", "r²SCAN can choose the wrong magnetic order, or give one to a crystal that really has none."], "caution": "Some of these results are doubtful; see the notes after them.", "values": {"has_imaginary_modes": true, "most_imaginary_frequency_cm-1": -73, "most_imaginary_at": "q = (1/2, 1/2, 0)", "highest_frequency_cm-1": 656, "optical_frequencies_at_gamma_cm-1": [59, 59, 83, 83, 111, 111, 133, 138, 138, 150, 177, 177, 199, 199, 219, 224, 224, 264, 279, 350, 350, 359, 359, 404, 435, 512, 614, 614, 614, 614], "highest_longitudinal_frequency_at_gamma_cm-1": 656, "frequencies_at_zone_boundary_cm-1": {"q = (1/2, 1/2, 0)": [-73, -71, 84, 85, 125, 141, 154, 154, 154, 156, 168, 171, 175, 175, 194, 225, 233, 250, 257, 294, 297, 313, 318, 320, 323, 372, 378, 454, 457, 461, 486, 617, 618], "q = (0, 0, 1)": [40, 40, 48, 48, 86, 87, 87, 91, 91, 103, 150, 162, 162, 163, 163, 176, 217, 224, 224, 235, 265, 350, 350, 359, 359, 399, 416, 437, 580, 613, 613, 614, 614], "q = (1/2, 0, 1/2)": [74, 74, 94, 111, 116, 117, 126, 130, 164, 166, 175, 175, 183, 203, 217, 217, 228, 263, 269, 286, 289, 315, 330, 331, 341, 359, 391, 452, 460, 559, 563, 599, 600]}, "dispersion_cm-1": {"(ζ, 0, 0)": {"ζ = 0": [0, 0, 0, 59, 59, 83, 106, 111, 133, 138, 138, 150, 166, 177, 198, 199, 199, 219, 224, 224, 264, 279, 350, 359, 359, 398, 404, 435, 512, 614, 614, 614, 656], "ζ = 1/2*": [74, 74, 97, 108, 113, 116, 126, 138, 158, 168, 175, 175, 184, 203, 217, 217, 228, 260, 270, 287, 289, 316, 330, 330, 341, 360, 390, 453, 459, 559, 563, 599, 600], "ζ = 1": [40, 40, 48, 48, 86, 87, 87, 91, 91, 103, 150, 162, 162, 163, 163, 176, 217, 224, 224, 235, 265, 350, 350, 359, 359, 399, 416, 437, 580, 613, 613, 614, 614]}, "(ζ, ζ, 0)": {"ζ = 0": [0, 0, 0, 59, 59, 83, 106, 111, 133, 138, 138, 150, 166, 177, 198, 199, 199, 219, 224, 224, 264, 279, 350, 359, 359, 398, 404, 435, 512, 614, 614, 614, 656], "ζ = 1/4*": [72, 78, 79, 90, 100, 119, 134, 138, 143, 150, 168, 177, 191, 197, 228, 229, 238, 242, 245, 270, 270, 284, 304, 304, 347, 383, 392, 453, 462, 541, 543, 627, 636], "ζ = 1/2": [-73, -71, 84, 85, 125, 141, 154, 154, 154, 156, 168, 171, 175, 175, 194, 225, 233, 250, 257, 294, 297, 313, 318, 320, 323, 372, 378, 454, 457, 461, 486, 617, 618]}, "(0, 0, ζ)": {"ζ = 0": [0, 0, 0, 59, 59, 83, 83, 111, 111, 133, 138, 138, 152, 177, 177, 199, 215, 219, 224, 224, 264, 350, 350, 359, 359, 404, 420, 435, 565, 614, 614, 614, 614], "ζ = 1/2*": [24, 24, 49, 56, 56, 84, 84, 101, 101, 126, 148, 148, 151, 173, 173, 184, 218, 224, 224, 228, 265, 350, 350, 359, 359, 401, 418, 436, 573, 613, 613, 614, 614], "ζ = 1": [40, 40, 48, 48, 86, 87, 87, 91, 91, 103, 150, 162, 162, 163, 163, 176, 217, 224, 224, 235, 265, 350, 350, 359, 359, 399, 416, 437, 580, 613, 613, 614, 614]}}, "density_of_states": {"bin_width_cm-1": 40, "percent_of_modes": [0, 6, 10, 13, 11, 11, 9, 8, 5, 6, 1, 5, 2, 2, 2, 6, 1], "percent_imaginary": 0.5}, "mean_frequency_cm-1": null, "zero_point_energy_meV_per_atom": null, "vibrational_entropy_J_per_K_mol_atoms": null, "isochoric_heat_capacity_J_per_K_mol_atoms": null}, "structure": {"cell": {"a": 3.845, "c": 19.876}, "sites": [["Sr", "2a", 0, 0, 0], ["La", "4e", 0, 0, 0.177], ["Cu", "4e", 0, 0, 0.4111], ["O", "4e", 0, 0, 0.2939], ["O", "8g", 0, 0.5, 0.0884]], "relaxed_in": "r²SCAN", "starting_structure": "a calculated one from the Materials Project"}, "ground_state": {"method": "r²SCAN", "program": "our DFT code", "energy_above_hull_meV_per_atom": 8, "magnetic_order": "antiferromagnetic"}, "notes_on_the_results": {"notes": ["For the interpolation, each force constant, apart from the dipoles' part, which is summed by Ewald's method, is shared among its pair's periodic images, with weights that fall as the seventh power of their distance, and the shares are then adjusted to meet Born and Huang's conditions of rotational invariance and zero stress. That leaves the modes at the superlattice's own wavevectors as they were calculated.", "There are imaginary modes at 2 of the 5 wavevectors that were calculated. The lowest calculated mode is 73i cm⁻¹ at q = (1/2, 1/2, 0). It has 71% of its kinetic energy on O and 29% on La, and moves the atoms mostly perpendicular to c. O moves furthest. So the crystal would distort at 0 K, unless zero-point motion prevents it. Heat can make such a structure stable, which harmonic phonons can't show.", "The sums over the modes don't count as values, since they need every mode to be real. With every imaginary mode, which is 0.5% of all, taken as a real one of the same size, the sums over the zone give a mean frequency of 267 cm⁻¹, a zero-point energy of 49.7 meV per atom, and at 298 K an entropy of 25.4 and a heat capacity of 21.2 J/(K·mol of atoms). The lowest gap in the spectrum runs from 420 to 428 cm⁻¹.", "The forces are those of its calculated antiferromagnetic order at 0 K.", "The dispersion's lines are in the reciprocal axes of the conventional cell, and run from Γ up to the wave that doubles the primitive cell. A point with * is interpolated, which is least sure for the lowest branches, and can make a real mode imaginary, or an imaginary one real. At ζ = 0 the longitudinal modes have their shift for that direction. On a superlattice under 10 Å across, a low mode with * can be off by half or more, as one was in our test of HfVGe. The moments make some equivalent directions unlike. Each line is only one of those, and its indices don't say which.", "The remaining notes are on the crystal's structure and ground state.", "Without a U, the gap in r²SCAN of a compound with moments on an open d shell can be several times too narrow."]}, "run_times": {"this_property": ["Our DFT code, r²SCAN single point, 49 runs (spin-polarised): from 21 s (22 atoms, 256 k-points) to 5.2 min (44 atoms, 128 k-points) on 16 vCPUs, summing to 1.7 h.", "Our DFT code, PBEsol+U single point, 4 runs (22 atoms, spin-polarised): from 12 s to 17 s (both of those: 36 k-points) on 4 vCPUs (AMD EPYC), summing to 55 s.", "Our DFT code, PBEsol+U single point, 2 runs (22 atoms, spin-polarised): 13 s (128 k-points) and 16 s (160 k-points) on 16 vCPUs (AMD EPYC).", "Our DFT code, PBEsol+U search for the lowest filling of the orbitals, 2 runs (22 atoms, 15 k-points, spin-polarised, light settings): 10 to 11 s each on 4 vCPUs (AMD EPYC).", "Our DFT code, PBEsol+U relaxation (22 atoms, 64 k-points, spin-polarised, 7 steps): 14 s on 16 vCPUs (AMD EPYC).", "Our DFT code, PBEsol+U single point with band energies, 2 runs (22 atoms, 128 k-points, spin-polarised): 17 s (bands at 44 k-points) and 30 s (bands at 99 k-points) on 16 vCPUs (AMD EPYC).", "Our DFT code, PBEsol+U DFPT permittivity and Born charges with their ground state (22 atoms, 72 k-points, further k-points of its own for the field's response, spin-polarised): 58 s on 16 vCPUs (AMD EPYC).", "phonopy, phonon spectrum and thermal properties from given force constants (11 atoms): 3 s on 4 vCPUs (AMD EPYC).", "phonopy, phonon spectrum and thermal properties from given force constants (11 atoms): 28 s on 1 vCPU (Intel Xeon).", "phonopy, phonon density of states from given force constants (11 atoms): 10 s on 1 vCPU (Intel Xeon).", "phonopy, phonon dispersion from given force constants (11 atoms): 1 s on 1 vCPU (Intel Xeon).", "Together these used 28 vCPU-hours."]}}